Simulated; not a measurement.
{"formula": "ZnCoF4", "space_group": "C2/c", "property": "a calculation that gave no result", "of": {"calculation": "magnetocrystalline anisotropy", "settings": {"functional": "r2SCAN", "self-consistent": false}}, "method": {"name": "magnetocrystalline anisotropy, for the crystal as relaxed in r²SCAN+U (U = 2.3 eV on Co)", "program": "dft"}, "notes": ["The remaining notes are on the crystal's structure and ground state.", "In our tests on five chlorides and bromides, the gap in r²SCAN with a U was up to 1.5 eV too narrow. We have tested no fluoride, whose gap may be several eV too narrow.", "r²SCAN+U can choose the wrong magnetic order, or give one to a crystal that really has none."], "caution": "The crystal's structure or ground state is in some doubt; see the notes after the results.", "structure": {"cell": {"a": 10.962, "b": 5.178, "c": 5.006, "beta": 112.91}, "sites": [["Zn", "4e", 0, 0.2149, 0.25], ["Co", "4c", 0.25, 0.25, 0], ["F", "8f", 0.1134, 0.0735, 0.6562], ["F", "8f", 0.1383, 0.4285, 0.2032]], "relaxed_in": "r²SCAN+U (U = 2.3 eV on Co)", "starting_structure": "a calculated one from the Alexandria database"}, "ground_state": {"method": "r²SCAN+U", "program": "dft", "energy_above_hull_meV_per_atom": 68, "magnetic_order": "antiferromagnetic"}, "notes_on_the_results": {"notes": ["The anisotropy is not settled, since the spins' response to spin–orbit coupling comes out unstable. An unstable response may be the method's fault, or the calculated collinear order may be no minimum.", "The remaining notes are on the crystal's structure and ground state.", "The crystal's relaxation moved far from the starting structure.", "Another structure of this formula, one from Alexandria in space group P2_1/c, lies 68 meV per atom below the crystal."]}, "run_times": {"this_calculation": ["r²SCAN single point with force-theorem magnetic anisotropy, stopped by an error, 3 runs (24 atoms, 50 k-points, spin-polarised): 26 to 99 s each on 16 vCPUs, summing to 2.6 min."]}}